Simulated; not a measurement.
{"formula": "Sr3Cu2Sn7", "space_group": "Cmmm", "property": "plasma frequency and Fermi velocity", "method": {"name": "r²SCAN", "program": "The DFT code and BoltzTraP2 26.3.1", "known_error": "In our tests on 28 metals, its plasma frequencies missed the measured ones by 13% in the median and were mostly too high, most of all in the magnets Fe and FeSn, at 1.7 and 2.6 times the measured."}, "notes": ["BoltzTraP2 interpolated the bands from 15480 irreducible k-points. The sums over the Fermi surface are at 300 K, without spin–orbit coupling. The plasma frequency is Drude's, unscreened. All electrons are taken to have one mean free path λ, which isn't calculated. Correlations that make electrons heavier are left out.", "The remaining notes are on the crystal's structure and ground state.", "r²SCAN puts grey tin, the reference for Sn, about 0.1 eV per atom too far below white tin, the metal (against the real difference in Mehl et al., arXiv:2010.07168). So a metal's formation energy can be about 0.1 eV too high for each Sn atom, as our fit to measured intermetallics also finds, with a wide scatter. That changes its energy above the hull only where elemental Sn is a competing phase."], "values": {"plasma_frequency_eV": 3.7, "rms_fermi_velocity_1e5_m_per_s": 6.12, "resistivity_times_mean_free_path_1e-16_ohm_m2": 23.9, "lowest_plasma_frequency_eV": 2.54, "highest_plasma_frequency_eV": 4.38, "resistivity_times_mean_free_path_along_best_axis_1e-16_ohm_m2": 17.8, "resistivity_times_mean_free_path_along_worst_axis_1e-16_ohm_m2": 44.2}, "structure": {"cell": {"a": 4.675, "b": 28.634, "c": 4.762}, "sites": [["Sr", "2a", 0, 0, 0], ["Sr", "4j", 0, 0.317, 0.5], ["Cu", "4i", 0, 0.1308, 0], ["Sn", "2c", 0.5, 0, 0.5], ["Sn", "4i", 0, 0.2207, 0], ["Sn", "4i", 0, 0.4125, 0], ["Sn", "4j", 0, 0.0868, 0.5]], "relaxed_in": "r²SCAN", "starting_structure": "a calculated one from the Alexandria database"}, "ground_state": {"method": "r²SCAN", "program": "dft", "energy_above_hull_meV_per_atom": 46, "magnetic_order": "none"}, "notes_on_the_results": {"notes": ["The plasma frequency is 4.38 eV along a, 3.91 along c and 2.54 along b, with a root mean square of 3.70. On their own k-mesh, these sums have 0.37 states per eV and atom at the Fermi level.", "The resistivity times λ is 17.8 × 10⁻¹⁶ Ω m² along a, 21.4 along c and 44.2 along b, with a harmonic mean of 23.9."]}, "run_times": {"this_property": ["r²SCAN single point with band energies, 27 runs (12 atoms, 160 k-points): from 15 s (bands at 60 k-points) to 83 s (bands at 1,407 k-points) on 16 vCPUs (AMD EPYC), summing to 25 min.", "BoltzTraP2, band interpolation and Boltzmann transport, 5 runs (12 atoms): from 3 s (6 bands, 60 irreducible k-points) to 30 s (8 bands, 2,115 irreducible k-points) on 4 vCPUs (AMD EPYC), summing to 51 s.", "BoltzTraP2, band interpolation and Boltzmann transport, 2 runs (12 atoms, 8 bands): 1.8 min (5,558 irreducible k-points) and 18 min (15,480 irreducible k-points) on 32 vCPUs.", "Together these used 17 vCPU-hours."]}}